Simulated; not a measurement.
{"formula": "K3Rh3NpS8", "space_group": "R-3m", "property": "relaxed structure and formation energy", "method": {"name": "r²SCAN", "program": "dft", "known_error": "On compounds of Pa to Cm in our tests, with or without rVV10, it missed over 50 measured formation enthalpies by 0.07 to 0.08 eV per atom and 147 volumes by 2.2% on average."}, "notes": ["A learned potential took the relaxation's first steps, and DFT finished it. No distortion of lower symmetry was looked for, except any that an order of spins or orbitals brings, so the crystal may be unstable against one.", "The values with spin–orbit coupling rest on a further run, with no atom moved and the spins started along c. All the others leave it out. With Pa to Cm we haven't tested the coupling's effect on the formation energy against measurement, and it can differ much between functionals and between programs.", "The hull is built from a list of measured and predicted phases of these elements, in the same method. Most of those were relaxed by a learned potential and then loosely by DFT, which in a few left the potential's cell as it was.", "In our tests the cohesive energies of 22 transition metals missed by 0.4 eV per atom on average, and a compound carries its elements' errors in proportion.", "In our tests the cohesive energies of Th to Cm missed by up to 1 eV per atom.", "A label such as S1 counts that element's sites, in the structure's order.", "The formation energy is relative to bcc K, fcc Rh, α-Np and orthorhombic S₈.", "Our list of phases has no other structure of this formula, so none was compared.", "A partly filled 5f shell has several states in r²SCAN, and a calculation can end in one that is up to 0.1 eV per atom above the lowest, with another gap and another ranking of the magnetic orders.", "The moments on neptunium are the spins alone, without the orbital moment, which opposes the spin and is usually as large or larger. The real moments on neptunium, and their order, may be quite different, or they may vanish.", "Neptunium has no stable isotope, so this crystal is radioactive.", "r²SCAN can choose the wrong magnetic order, or give one to a crystal that really has none."], "values": {"formation_energy_eV_per_atom": -1.13, "energy_above_hull_meV_per_atom": 47, "cohesive_energy_eV_per_atom": 4.25, "band_gap_eV": 0.82, "gap_is_direct": true, "least_direct_gap_eV": 0.82, "density_g_per_cm3": 4.66, "volume_Å3_per_atom": 21.87, "magnetic_order": "antiferromagnetic", "kind_of_order_is_decided_in_this_method": true, "net_moment_μB_per_formula_unit": 0.0, "formation_energy_with_spin_orbit_eV_per_atom": -1.138, "band_gap_with_spin_orbit_eV": 0.85, "dimensions_of_bonding": 3, "is_polar": false, "nearest_neighbours_Å": {"Rh–S": 2.4, "Np–S": 2.67, "K–S": 3.13}, "neighbours": {"K": "6 S (4 at 3.13 and 2 at 3.21 Å)", "Rh": "6 S (2 at 2.40 and 4 at 2.43 Å) [RhS₆ octahedron, angles 83 to 97°]", "Np": "6 S at 2.67 Å [NpS₆ octahedron, angles 85 to 95°]", "S1": "3 Rh at 2.40 Å and 3 K at 3.21 Å", "S2": "2 Rh at 2.43 Å (96° apart), 1 Np at 2.67 Å and 2 K at 3.13 Å"}, "shortest_distances_of_other_pairs_Å": {"K–K": 3.61, "Rh–Rh": 3.61, "Rh–Np": 3.61}, "lowest_mixture_of_other_formulas": [{"formula": "K2NpS3", "space_group": "C2/m", "share_of_atoms": 0.4, "formation_energy_eV_per_atom": -1.793, "structure_is_from": "Alexandria"}, {"formula": "Rh2S3", "space_group": "Pbcn", "share_of_atoms": 0.333, "formation_energy_eV_per_atom": -0.626, "structure_is_from": "the Materials Project"}, {"formula": "KRhS2", "space_group": "R-3m", "share_of_atoms": 0.267, "formation_energy_eV_per_atom": -0.945, "structure_is_from": "Alexandria"}], "energy_above_that_mixture_meV_per_atom": 47}, "structure": {"cell": {"a": 7.219, "c": 21.802}, "sites": [["K", "9d", 0.5, 0, 0.5], ["Rh", "9e", 0.5, 0, 0], ["Np", "3a", 0, 0, 0], ["S", "6c", 0, 0, 0.2787], ["S", "18h", 0.1508, 0.8492, 0.6028]], "relaxed_in": "r²SCAN", "before_relaxation": {"source": "a calculated one from the Alexandria database", "space_group": "R-3m", "cell": {"a": 7.246, "c": 21.935}, "sites": [["K", "9d", 0.5, 0, 0.5], ["Rh", "9e", 0.5, 0, 0], ["Np", "3a", 0, 0, 0], ["S", "6c", 0, 0, 0.2791], ["S", "18h", 0.1525, 0.8475, 0.6035]]}}, "notes_on_the_results": {"notes": ["Through its 6 S, Rh shares edges with 4 Rh and 2 Np. Through its 6 S, Np shares edges with 6 Rh. That count leaves out K.", "Its gap is called direct or indirect in the zone of the magnetic cell, which is twice as large as the crystal's primitive cell and folds its bands. r²SCAN puts the filled 5f levels of neptunium too high and the empty ones too low, so the real gap may be much wider than r²SCAN's."]}, "run_times": {"relaxation_and_ground_state": ["The learned potential PET-OMat, first guess at the structure, which DFT may not use (15 atoms): 11 s on 4 vCPUs (AMD EPYC).", "r²SCAN single point, 4 runs (15 atoms): from 21 s (4×4×4 k-mesh, light settings) to 2.2 min (5×5×5 k-mesh, spin-polarised) on 4 vCPUs (Intel Xeon), summing to 4.6 min.", "r²SCAN single point, 5 runs (spin-polarised): from 22 s (15 atoms, 128 k-points) to 1.8 min (30 atoms, 64 k-points) on 16 vCPUs (Intel Xeon), summing to 4.8 min.", "r²SCAN relaxation (15 atoms, 4×4×4 k-mesh, spin-polarised, 5 steps): 46 s on 16 vCPUs (Intel Xeon).", "r²SCAN single point with band energies, 3 runs (30 atoms, spin-polarised): from 94 s (24 k-points, bands at 11 k-points) to 2.7 min (64 k-points, bands at 77 k-points) on 16 vCPUs (Intel Xeon), summing to 5.9 min.", "r²SCAN+SOC single point with band energies (30 atoms, 24 k-points, bands at 11 k-points): 14 min on 16 vCPUs (Intel Xeon).", "Together these used 7.0 vCPU-hours."]}}